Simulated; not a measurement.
{"formula": "CaGa2O4", "space_group": "P2_1/c", "property": "point defect", "of": {"defect": "Ca on Ga's site", "site": ["Ga", "4e", 0.3011, 0.0951, 0.8907]}, "method": {"name": "HSE06 supercell at one k-point, with the atoms held where r²SCAN left them after a search in PBEsol, and corrected for its size", "program": "VASP 6.6.1, with our DFT code for the band gap and the permittivities, and pydefect 0.10.1 for the correction", "known_error": "This sort of defect wasn't checked systematically, but donors' levels deeper than 0.1 eV were 0.3 eV from measured ones on average, and anion vacancies' 0.5 eV."}, "notes": ["This Ca has no valence electron left to give once the defect's charge is −1, so at +1 the further holes are on the host's atoms. Only the nearest neighbours are listed, so longer bonds may be left out.", "The remaining notes are on the crystal's structure and ground state.", "The gap in r²SCAN is typically 20 to 30% too narrow, by our tests."], "caution": "Some of these results are doubtful; see the notes after them.", "values": {"host_band_gap_eV": 4.88, "stable_charges": [1, -1], "transition_levels": [{"charges": "+1/-1", "above_valence_band_eV": 1.51, "below_conduction_band_eV": 3.37}]}, "structure": {"cell": {"a": 7.967, "b": 8.807, "c": 10.588, "beta": 94.86}, "sites": [["Ca", "4e", -0.0009, 0.2127, 0.1297], ["Ca", "4e", 0.4615, 0.236, 0.1468], ["Ga", "4e", 0.1749, 0.554, 0.1392], ["Ga", "4e", 0.2356, 0.059, 0.3698], ["Ga", "4e", 0.2898, 0.6096, 0.6177], ["Ga", "4e", 0.3011, 0.0951, 0.8907], ["O", "4e", 0.029, 0.5285, 0.825], ["O", "4e", 0.1362, 0.7426, 0.0702], ["O", "4e", 0.2085, 0.0703, 0.044], ["O", "4e", 0.2317, 0.2454, 0.2856], ["O", "4e", 0.2753, 0.0848, 0.5411], ["O", "4e", 0.2752, 0.587, 0.303], ["O", "4e", 0.3723, 0.5633, 0.7819], ["O", "4e", 0.4871, 0.6639, 0.5525]], "relaxed_in": "r²SCAN", "starting_structure": "a measured one from the Crystallography Open Database"}, "ground_state": {"method": "r²SCAN", "program": "our DFT code", "energy_above_hull_meV_per_atom": 1, "magnetic_order": "none"}, "notes_on_the_results": {"notes": ["Charges from +1 to −1 were calculated, in a supercell of 112 atoms whose images lie 11.9 Å apart. There, at one mean-value k-point, away from Γ, VASP relaxed 14 defect structures with PBEsol, and then, with r²SCAN, the best at each charge that the defect held. A relaxation stops, often at its first step in the second functional, once it is predicted to gain under 4 meV more in the first or 8 meV in the second, and that gain is counted. One that runs out of steps may have up to 50 meV left. The size correction (after Kumagai and Oba) uses a static permittivity of 9.2 to 11.5 by axis. Of three sites it is on the one that is lowest at a charge of −1, by 0.04 and 0.08 eV in PBEsol. Its other charges were started only there, and on another site its levels may differ. Of the four sites that Ga has, only three were calculated.", "VASP then ran HSE06 on three of the defect's structures and on the perfect cell, with the atoms held. Those are the states that were stable in r²SCAN or might become so, and the hybrid hasn't tested any other charge. The valence-band top is the perfect cell's highest level, moved by r²SCAN's step from its k-point to the true top, and the gap of 4.9 eV is HSE06's by our DFT code.", "As the Fermi level rises through the gap, the defect's charge goes from +1 to −1. (+1/−1) lies 1.51 eV above the valence-band top and 3.37 eV below the conduction-band bottom. It takes more than one electron at once (negative U), and there the charge 0 lies 0.30 eV higher.", "Counting from the valence-band top, the study from r²SCAN's energies, in the same gap, has (+1/−1) at 1.42 eV.", "At a charge of −1, it has 5 O at 2.21 to 2.60 Å, where Ga had 4 O at 1.85 Å, and lies 0.3 Å off the site. At a charge of +1, it has 5 O at 2.18 to 2.42 Å, where Ga had 4 O at 1.85 Å, and lies 0.5 Å off the site, and one O atom has moved 1.3 Å off its site, and two O have formed a bond of 1.49 Å.", "HSE06 often makes so wide a gap too narrow, by a few tenths of an eV or, in the widest, by over 2 eV, so levels may lie further from one edge or both than is given, and one just inside the true gap may be missed.", "Another form of this crystal is 3 meV per atom lower, so this one may be unstable to a distortion that this supercell can't hold."]}, "run_times": {"this_property": ["Our DFT code, r²SCAN single point (56 atoms, 18 k-points): 14 s on 16 vCPUs (AMD EPYC).", "Our DFT code, HSE06 single point (56 atoms, 8 k-points): 2.6 min on 32 vCPUs (AMD EPYC).", "Our DFT code, r²SCAN single point with band energies (56 atoms, 36 k-points, bands at 4 k-points): 22 s on 16 vCPUs (AMD EPYC).", "Our DFT code, r²SCAN DFPT Γ-point phonons, permittivity and Born charges with their ground state (56 atoms, 18 k-points, further k-points of its own for the field's response): 12 min on 16 vCPUs (AMD EPYC).", "pydefect, finite-size charge corrections, 15 runs: 2 to 3 s each on 4 vCPUs (AMD EPYC), summing to 38 s.", "Its runs, timed or not, include those on the perfect crystal, and the semilocal search for the defect's structures."]}}